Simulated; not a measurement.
{"formula": "CuSeO4·H2O", "space_group": "P-1", "property": "shifts of the vibrations at Γ with pressure", "method": {"name": "harmonic modes at Γ, from force constants by displacements in r²SCAN, in cells with 2% less and more volume, with the shape and atoms relaxed, in the same magnetic order", "program": "The DFT code, with our own scripts for the modes and their slopes", "known_error": "We haven't tested a magnet's slopes against measurement, but in 14 insulators without moments, half of 62 measured slopes, all under 10 cm⁻¹ per GPa, were met within 0.4."}, "notes": ["A Grüneisen parameter is −d ln ν/d ln V, and a slope is that times the frequency over the bulk modulus, both at zero pressure and 0 K.", "In our tests, two codes' Grüneisen parameters differed by up to 0.15 for lines above 170 cm⁻¹, and mostly by up to 0.4 for those from 90 to 150, and none under 90 was compared. For a line near 90 cm⁻¹ that pressure softens fast, they were −5.9 and −4.4.", "Polar modes are taken at their transverse frequencies.", "The cell's angles change too, so the axes' changes needn't add up to the volume's.", "The remaining notes are on the crystal's structure and ground state.", "r²SCAN can choose the wrong magnetic order, or give one to a crystal that really has none."], "caution": "The crystal's structure or ground state is in some doubt; see the notes after the results.", "values": {"highest_mode_slope_cm-1_per_GPa": -4.2, "highest_mode_gruneisen_parameter": -0.04, "least_gruneisen_parameter_of_modes_from_50_cm-1": -0.19, "modes": [{"frequency_cm-1": 63, "symmetry": "Ag", "allowed_in": "Raman", "gruneisen_parameter": 4.6, "slope_cm-1_per_GPa": 8.2, "kinetic_energy_and_motion": "O 65%, Se 33%; shifts SeO₄ groups"}, {"frequency_cm-1": 94, "symmetry": "Au", "allowed_in": "infrared", "gruneisen_parameter": 2.4, "slope_cm-1_per_GPa": 6.5, "kinetic_energy_and_motion": "Cu 58%, O 41%"}, {"frequency_cm-1": 101, "symmetry": "Au", "allowed_in": "infrared", "gruneisen_parameter": 1.2, "slope_cm-1_per_GPa": 3.6, "kinetic_energy_and_motion": "Cu 53%, O 39%"}, {"frequency_cm-1": 108, "symmetry": "Ag", "allowed_in": "Raman", "gruneisen_parameter": 1.5, "slope_cm-1_per_GPa": 4.6, "kinetic_energy_and_motion": "O 67%, Se 33%; shifts SeO₄ groups"}, {"frequency_cm-1": 121, "symmetry": "Ag", "allowed_in": "Raman", "gruneisen_parameter": 1.3, "slope_cm-1_per_GPa": 4.4, "kinetic_energy_and_motion": "Se 51%, O 48%; shifts SeO₄ groups"}, {"frequency_cm-1": 138, "symmetry": "Au", "allowed_in": "infrared", "gruneisen_parameter": 1.1, "slope_cm-1_per_GPa": 4.3, "kinetic_energy_and_motion": "Cu 54%, O 36%"}, {"frequency_cm-1": 145, "symmetry": "Au", "allowed_in": "infrared", "gruneisen_parameter": 0.5, "slope_cm-1_per_GPa": 2.0, "kinetic_energy_and_motion": "Cu 52%, O 40%"}, {"frequency_cm-1": 155, "symmetry": "Ag", "allowed_in": "Raman", "gruneisen_parameter": 0.8, "slope_cm-1_per_GPa": 3.5, "kinetic_energy_and_motion": "O 79%, Se 19%; turns SeO₄ groups"}, {"frequency_cm-1": 160, "symmetry": "Au", "allowed_in": "infrared", "gruneisen_parameter": 1.1, "slope_cm-1_per_GPa": 4.8, "kinetic_energy_and_motion": "O 60%, Cu 34%"}, {"frequency_cm-1": 189, "symmetry": "Au", "allowed_in": "infrared", "gruneisen_parameter": 0.19, "slope_cm-1_per_GPa": 1.0, "kinetic_energy_and_motion": "Cu 55%, O 42%"}, {"frequency_cm-1": 189, "symmetry": "Ag", "allowed_in": "Raman", "gruneisen_parameter": 2.33, "slope_cm-1_per_GPa": 12.5, "kinetic_energy_and_motion": "O 90%; shifts H₂O groups"}, {"frequency_cm-1": 217, "symmetry": "Au", "allowed_in": "infrared", "gruneisen_parameter": 1.73, "slope_cm-1_per_GPa": 10.7, "kinetic_energy_and_motion": "O 78%; shifts H₂O groups"}, {"frequency_cm-1": 223, "symmetry": "Ag", "allowed_in": "Raman", "gruneisen_parameter": 0.22, "slope_cm-1_per_GPa": 1.4, "kinetic_energy_and_motion": "O 65%, Se 34%"}, {"frequency_cm-1": 232, "symmetry": "Au", "allowed_in": "infrared", "gruneisen_parameter": 0.55, "slope_cm-1_per_GPa": 3.6, "kinetic_energy_and_motion": "O 67%, H 18%; shifts H₂O groups"}, {"frequency_cm-1": 234, "symmetry": "Ag", "allowed_in": "Raman", "gruneisen_parameter": 0.91, "slope_cm-1_per_GPa": 6.0, "kinetic_energy_and_motion": "O 79%, H 19%; shifts H₂O groups"}, {"frequency_cm-1": 244, "symmetry": "Au", "allowed_in": "infrared", "gruneisen_parameter": 0.34, "slope_cm-1_per_GPa": 2.4, "kinetic_energy_and_motion": "Cu 47%, O 47%"}, {"frequency_cm-1": 260, "symmetry": "Ag", "allowed_in": "Raman", "gruneisen_parameter": 0.82, "slope_cm-1_per_GPa": 6.0, "kinetic_energy_and_motion": "O 93%; turns SeO₄ groups"}, {"frequency_cm-1": 277, "symmetry": "Au", "allowed_in": "infrared", "gruneisen_parameter": 0.23, "slope_cm-1_per_GPa": 1.8, "kinetic_energy_and_motion": "O 64%, Cu 21%"}, {"frequency_cm-1": 295, "symmetry": "Au", "allowed_in": "infrared", "gruneisen_parameter": 0.32, "slope_cm-1_per_GPa": 2.7, "kinetic_energy_and_motion": "O 42%, Cu 37%, Se 20%"}, {"frequency_cm-1": 313, "symmetry": "Ag", "allowed_in": "Raman", "gruneisen_parameter": 0.53, "slope_cm-1_per_GPa": 4.7, "kinetic_energy_and_motion": "O 96%; bends SeO₄ groups"}, {"frequency_cm-1": 335, "symmetry": "Au", "allowed_in": "infrared", "gruneisen_parameter": 0.58, "slope_cm-1_per_GPa": 5.5, "kinetic_energy_and_motion": "O 79%; bends SeO₄ groups"}, {"frequency_cm-1": 341, "symmetry": "Ag", "allowed_in": "Raman", "gruneisen_parameter": 0.21, "slope_cm-1_per_GPa": 2.1, "kinetic_energy_and_motion": "O 83%; shifts H₂O groups"}, {"frequency_cm-1": 357, "symmetry": "Au", "allowed_in": "infrared", "gruneisen_parameter": 0.12, "slope_cm-1_per_GPa": 1.2, "kinetic_energy_and_motion": "O 76%, Se 15%; bends SeO₄ groups"}, {"frequency_cm-1": 382, "symmetry": "Ag", "allowed_in": "Raman", "gruneisen_parameter": 0.32, "slope_cm-1_per_GPa": 3.5, "kinetic_energy_and_motion": "O 94%; bends SeO₄ groups"}, {"frequency_cm-1": 417, "symmetry": "Au", "allowed_in": "infrared", "gruneisen_parameter": 0.25, "slope_cm-1_per_GPa": 2.9, "kinetic_energy_and_motion": "O 65%, Cu 25%; shifts H₂O groups"}, {"frequency_cm-1": 429, "symmetry": "Ag", "allowed_in": "Raman", "gruneisen_parameter": 0.28, "slope_cm-1_per_GPa": 3.4, "kinetic_energy_and_motion": "O 77%, Se 19%; bends SeO₄ groups"}, {"frequency_cm-1": 453, "symmetry": "Ag", "allowed_in": "Raman", "gruneisen_parameter": 0.43, "slope_cm-1_per_GPa": 5.5, "kinetic_energy_and_motion": "O 84%, Se 16%; bends SeO₄ groups"}, {"frequency_cm-1": 459, "symmetry": "Ag", "allowed_in": "Raman", "gruneisen_parameter": 0.13, "slope_cm-1_per_GPa": 1.8, "kinetic_energy_and_motion": "O 88%; bends SeO₄ groups"}, {"frequency_cm-1": 464, "symmetry": "Au", "allowed_in": "infrared", "gruneisen_parameter": 0.5, "slope_cm-1_per_GPa": 6.7, "kinetic_energy_and_motion": "O 75%; bends SeO₄ groups"}, {"frequency_cm-1": 471, "symmetry": "Au", "allowed_in": "infrared", "gruneisen_parameter": 0.16, "slope_cm-1_per_GPa": 2.1, "kinetic_energy_and_motion": "O 72%, Cu 17%; bends SeO₄ groups"}, {"frequency_cm-1": 491, "symmetry": "Au", "allowed_in": "infrared", "gruneisen_parameter": 0.25, "slope_cm-1_per_GPa": 3.5, "kinetic_energy_and_motion": "O 73%; bends SeO₄ groups"}, {"frequency_cm-1": 573, "symmetry": "Au", "allowed_in": "infrared", "gruneisen_parameter": 0.3, "slope_cm-1_per_GPa": 4.8, "kinetic_energy_and_motion": "H 72%, O 26%; turns H₂O groups"}, {"frequency_cm-1": 582, "symmetry": "Ag", "allowed_in": "Raman", "gruneisen_parameter": 0.25, "slope_cm-1_per_GPa": 4.1, "kinetic_energy_and_motion": "H 74%, O 25%; turns H₂O groups"}, {"frequency_cm-1": 781, "symmetry": "Au", "allowed_in": "infrared", "gruneisen_parameter": 0.25, "slope_cm-1_per_GPa": 5.5, "kinetic_energy_and_motion": "O 66%, H 23%; stretches Se–O antisymmetrically"}, {"frequency_cm-1": 787, "symmetry": "Ag", "allowed_in": "Raman", "gruneisen_parameter": 0.24, "slope_cm-1_per_GPa": 5.3, "kinetic_energy_and_motion": "O 81%, Se 18%; stretches Se–O antisymmetrically"}, {"frequency_cm-1": 807, "symmetry": "Au", "allowed_in": "infrared", "gruneisen_parameter": 0.31, "slope_cm-1_per_GPa": 7.1, "kinetic_energy_and_motion": "O 56%, H 36%; stretches Se–O"}, {"frequency_cm-1": 819, "symmetry": "Ag", "allowed_in": "Raman", "gruneisen_parameter": 0.19, "slope_cm-1_per_GPa": 4.5, "kinetic_energy_and_motion": "H 57%, O 41%; turns H₂O groups"}, {"frequency_cm-1": 832, "symmetry": "Au", "allowed_in": "infrared", "gruneisen_parameter": 0.26, "slope_cm-1_per_GPa": 6.1, "kinetic_energy_and_motion": "O 73%; stretches Se–O antisymmetrically"}, {"frequency_cm-1": 838, "symmetry": "Ag", "allowed_in": "Raman", "gruneisen_parameter": 0.08, "slope_cm-1_per_GPa": 1.9, "kinetic_energy_and_motion": "O 65%, H 29%; stretches Se–O"}, {"frequency_cm-1": 846, "symmetry": "Ag", "allowed_in": "Raman", "gruneisen_parameter": 0.19, "slope_cm-1_per_GPa": 4.7, "kinetic_energy_and_motion": "O 81%; stretches Se–O"}, {"frequency_cm-1": 847, "symmetry": "Au", "allowed_in": "infrared", "gruneisen_parameter": 0.18, "slope_cm-1_per_GPa": 4.4, "kinetic_energy_and_motion": "O 92%; stretches Se–O"}, {"frequency_cm-1": 883, "symmetry": "Au", "allowed_in": "infrared", "gruneisen_parameter": 0.1, "slope_cm-1_per_GPa": 2.6, "kinetic_energy_and_motion": "O 57%, H 27%, Se 16%; stretches Se–O antisymmetrically"}, {"frequency_cm-1": 893, "symmetry": "Ag", "allowed_in": "Raman", "gruneisen_parameter": 0.11, "slope_cm-1_per_GPa": 2.7, "kinetic_energy_and_motion": "O 75%, Se 19%; stretches Se–O antisymmetrically"}, {"frequency_cm-1": 918, "symmetry": "Au", "allowed_in": "infrared", "gruneisen_parameter": 0.35, "slope_cm-1_per_GPa": 9.2, "kinetic_energy_and_motion": "H 88%; turns H₂O groups"}, {"frequency_cm-1": 971, "symmetry": "Ag", "allowed_in": "Raman", "gruneisen_parameter": 0.55, "slope_cm-1_per_GPa": 15.3, "kinetic_energy_and_motion": "H 92%; turns H₂O groups"}, {"frequency_cm-1": 1574, "symmetry": "Ag", "allowed_in": "Raman", "gruneisen_parameter": -0.12, "slope_cm-1_per_GPa": -5.2, "kinetic_energy_and_motion": "H 94%; bends H₂O groups"}, {"frequency_cm-1": 1582, "symmetry": "Au", "allowed_in": "infrared", "gruneisen_parameter": -0.1, "slope_cm-1_per_GPa": -4.6, "kinetic_energy_and_motion": "H 93%; bends H₂O groups"}, {"frequency_cm-1": 3248, "symmetry": "Ag", "allowed_in": "Raman", "gruneisen_parameter": -0.19, "slope_cm-1_per_GPa": -17.8, "kinetic_energy_and_motion": "H 94%; stretches O–H"}, {"frequency_cm-1": 3254, "symmetry": "Au", "allowed_in": "infrared", "gruneisen_parameter": -0.18, "slope_cm-1_per_GPa": -16.9, "kinetic_energy_and_motion": "H 94%; stretches O–H"}, {"frequency_cm-1": 3520, "symmetry": "Au", "allowed_in": "infrared", "gruneisen_parameter": -0.04, "slope_cm-1_per_GPa": -4.2, "kinetic_energy_and_motion": "H 94%; stretches O–H"}, {"frequency_cm-1": 3524, "symmetry": "Ag", "allowed_in": "Raman", "gruneisen_parameter": -0.04, "slope_cm-1_per_GPa": -4.2, "kinetic_energy_and_motion": "H 94%; stretches O–H"}], "bulk_modulus_GPa": 35, "percent_change_of_axes_for_1_percent_of_volume": {"a": 0.23, "b": 0.27, "c": 0.36}}, "structure": {"cell": {"a": 5.1, "b": 5.562, "c": 7.463, "alpha": 103.17, "beta": 106.22, "gamma": 98.03}, "sites": [["Cu", "1a", 0, 0, 0], ["Cu", "1h", 0.5, 0.5, 0.5], ["H", "2i", -0.0277, 0.3287, 0.3346], ["H", "2i", 0.0906, 0.522, 0.2331], ["Se", "2i", 0.4312, 0.1269, 0.7695], ["O", "2i", 0.1302, 0.3836, 0.2899], ["O", "2i", 0.2197, 0.8082, 0.1532], ["O", "2i", 0.3043, 0.8395, 0.6255], ["O", "2i", 0.3251, 0.1794, 0.9623], ["O", "2i", 0.3316, 0.3372, 0.6557]], "relaxed_in": "r²SCAN", "starting_structure": "a measured one from the Crystallography Open Database"}, "ground_state": {"method": "r²SCAN", "program": "dft", "energy_above_hull_meV_per_atom": 0, "magnetic_order": "antiferromagnetic"}, "notes_on_the_results": {"notes": ["A separate calculation of its harmonic spectrum, by frozen waves, found no imaginary mode at its own wavevectors.", "The remaining notes are on the crystal's structure and ground state.", "Without a U, the gap in r²SCAN of a compound with moments on an open d shell can be several times too narrow."]}, "run_times": {"this_property": ["r²SCAN relaxation in a fixed cell, 11 runs (36 atoms, 120 k-points, spin-polarised): from 61 s (4 steps) to 2.2 min (7 steps) on 16 vCPUs (AMD EPYC), summing to 17 min.", "r²SCAN finite-difference Γ-point phonons with their ground state, 3 runs (36 atoms, 60 k-points, spin-polarised): 44 to 48 min each on 16 vCPUs (Intel Xeon), summing to 2.3 h.", "Together these used 42 vCPU-hours."]}}